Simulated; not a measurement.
{"step": "CH3NH2* → CH2NH2* + H*", "face": "RuAl(110)", "about": "Part of a network of reactions for the thermal atomic layer deposition of RuAl on itself. The slab was cut from the crystal at rev-vdW-DF2's lattice (a = 2.993 Å), and is 6.3 Å thick, with its lowest 50% of atoms held and Al and Ru outermost. In rev-vdW-DF2 its surface energy is 42% above that of the lowest face that was tried, (100), at chemical potentials midway between those of the film's equilibria with its two neighbouring solids. In rev-vdW-DF2's tests of this slab with Cl, CO and an adatom, a finer k-mesh than the energies' moved an energy of adsorption by up to 0.007 eV (0.4%), a wider cell (where the site was the same) by 0.01 eV (0.6%), and more held layers by 0.05 eV (2.7%), where the percentages are of those energies' mean size. The clean slab has no moment in rev-vdW-DF2, but r²SCAN+rVV10 has a magnetic state that is 1 meV an atom lower, which isn't used.", "method": "Plane-wave PAW DFT in our DFT code. rev-vdW-DF2 made the structures and vibrations, from starts that learned potentials proposed, and r²SCAN+rVV10, optB88-vdW and RPBE are single points on those structures. optB88-vdW is close kin to rev-vdW-DF2, so their agreement shows little, and RPBE has no dispersion, so it binds large fragments too weakly. A star marks what is adsorbed. Each fragment is alone in its cell on a clean face, where a film that grows is crowded and rough. Energies are electronic, with no zero-point energy unless they say so. The slab is Al32Ru32, with its lowest 32 atoms held, in a cell of 1.01 nm² by 22.5 Å, with a dipole correction. Its k-mesh is 2×2 shifted for structures and 3×3 for energies, which are extrapolated from a Gaussian smearing of 0.2 eV. Each energy had a search for lower electronic states. rev-vdW-DF2's also tested for a magnet, and the other methods have spin only where it found one. Wavenumbers are with the slab held still, so by the reduced mass the stretch of a bond to one of its atoms is too low, by up to about half where that atom is much the lighter. Reactants and products are each at their lowest found, and apart, from runs that aren't among those timed here. Free molecules and solids were relaxed in rev-vdW-DF2 too, in cells and meshes of their own, and each method has one cutoff for them and the slab. Atoms count as bonded within 1.22 times the sum of their covalent radii plus 0.1 Å, and hollows of different stacking aren't told apart.", "search": "The learned potential PET-MAD began 18 scans and 40 guesses with the bonds half made, and refined the lowest, which it also tried at 24 other places. Another learned potential climbed from 32 copies of the lowest tops. DFT tried 2 of the lowest paths, and a lower one may exist. Moves between sites and conformers are taken to be faster than the step. One calculator jumped between all these structures, which is the likely cause of any warning on its trajectory's energy.", "known_errors": ["Against 15 barriers of small molecules on Ru, Rh, Ir and NiAl, derived from measurements (three are those of functionals that match molecular beams, one of them RPBE), the mean absolute error was 0.41 eV (46% of the mean size) in rev-vdW-DF2, 0.50 (55%) in r²SCAN+rVV10, 0.35 (39%) in optB88-vdW and 0.16 (18%) in RPBE. On average rev-vdW-DF2 put the 7 from the gas 0.56 eV (77%) too low, the 5 splittings on the surface 0.29 eV (31%) too low and the 3 recombinations 0.28 eV (22%) too high. In rev-vdW-DF2, 29 differences between them of over 0.2 eV (0.87 on average) were 58% off, and 86% had the right sign. So rev-vdW-DF2 missed our pass mark (0.2 eV and 25%, with differences under 50% off and 85% right in sign). RPBE met it. Trends between faces are barely tested. No measured case had a halogen, a precursor or a large ligand, or was on Mo or a silicide.", "A random 162 steps were searched again on PET-MAD alone, about three times as hard and from another seed. In rev-vdW-DF2 its top was over 0.1 eV lower (about 14% of a typical barrier) in 24, and that much higher in 11. Only 10 of the lower ones were converged saddles that lead to the products, and those were at most 0.5 eV lower.", "As a test of the program alone, VASP made r²SCAN+rVV10 single points on the same structures for 1099 steps of smaller fragments without spin. Its barriers differed from our DFT code's by a mean 0.004 eV (0.6% of their mean size), and by at most 0.03."], "outcome": "The top is a saddle that was converged on DFT's forces, with a negative curvature along its mode. DFT relaxations from its two sides gave the structures before and after it. Those could stop at 0.05 eV/Å, so either may be a shelf and no true minimum.", "top_above_the_reactants_eV": {"rev-vdW-DF2": 0.69, "r²SCAN+rVV10": 0.67, "optB88-vdW": 0.8, "RPBE": 0.89, "range": "0.22 eV, 29% of their mean size (0.13 eV without RPBE)"}, "top_above_the_free_molecule_eV": {"rev-vdW-DF2": -0.55, "r²SCAN+rVV10": -0.69, "optB88-vdW": -0.44, "RPBE": 0.27, "range": "0.96 eV, 197% of their mean size (0.25 eV without RPBE)", "signs": "differ, but only by RPBE's"}, "reaction_energy_eV": {"rev-vdW-DF2": -0.17, "r²SCAN+rVV10": -0.27, "optB88-vdW": -0.08, "RPBE": 0.07, "range": "0.34 eV, 231% of their mean size (0.19 eV without RPBE)", "signs": "differ, but only by RPBE's"}, "rates": {"about": "By transition-state theory, at kT/h over the highest in free energy of the top and the two sides, with no tunnelling, diffusion or count of equivalent paths. Where two fragments meet, a constant is per site, and is to be multiplied by both coverages. The adsorbate's atoms vibrate harmonically on a rigid slab, with imaginary modes and those under 50 cm⁻¹ raised to that, which understates the entropy of what is loosely bound.", "°C": [200, 300, 400], "forward": {"rev-vdW-DF2_zero_point_change_to_the_top_eV": -0.17, "rev-vdW-DF2_prefactor_over_the_top_at_300_°C_per_s": "1.4e+12", "log10_rate_constant_per_s": {"rev-vdW-DF2": [6.5, 7.6, 8.3], "r²SCAN+rVV10": [6.8, 7.7, 8.4], "optB88-vdW": [5.4, 6.6, 7.5], "RPBE": [4.3, 5.7, 6.7], "range": [2.5, 2.0, 1.7], "range_without_RPBE": [1.4, 1.1, 0.9]}}, "backward": {"rev-vdW-DF2_zero_point_change_to_the_top_eV": 0.0, "rev-vdW-DF2_prefactor_over_the_top_at_300_°C_per_s": "9.0e+12", "log10_rate_constant_per_s": {"rev-vdW-DF2": [3.8, 5.4, 6.6], "r²SCAN+rVV10": [3.0, 4.7, 6.0], "optB88-vdW": [3.7, 5.3, 6.5], "RPBE": [4.2, 5.7, 6.8], "range": [1.2, 1.0, 0.8], "range_without_RPBE": [0.8, 0.7, 0.6]}}, "from_the_gas": {"about": "Of an ideal gas that is trapped at every collision, and then either leaves or takes this step, on 15 sites a nm².", "collisions_per_site_and_s_at_10_Pa": [14000.0, 13000.0, 12000.0], "log10_chance_per_collision": {"rev-vdW-DF2": [0.0, 0.0, -0.1], "r²SCAN+rVV10": [0.0, 0.0, 0.0], "optB88-vdW": [0.0, -0.2, -0.5], "RPBE": [-6.6, -6.1, -5.7], "range": [6.6, 6.1, 5.7], "range_without_RPBE": [0.0, 0.2, 0.5]}}}, "in_rev-vdW-DF2": {"apart": {"CH3NH2*": "N to 1 Ru", "CH2NH2*": "C to 1 Ru; N to 1 Ru", "H*": "H to 2 Ru"}, "along_the_path": {"before": {"eV_against_the_top_on_the_structures_mesh": -0.7, "parting_C1–H2_Å": 1.1, "bonded": "N to 1 Ru"}, "top": {"eV_against_the_top_on_the_structures_mesh": 0.0, "parting_C1–H2_Å": 1.48, "bonded": "C to 1 Ru; H to 1 Ru; N to 1 Ru"}, "after": {"eV_against_the_top_on_the_structures_mesh": -0.93, "parting_C1–H2_Å": 2.66, "bonded": "C to 1 Ru; H to 2 Ru; N to 1 Ru"}}, "at_the_top": {"bonds_to_the_slab_Å": {"C1–Ru(s)": [2.29], "H2–Ru(s)": [1.66], "N5–Ru(s)": [2.19]}, "own_bonds_Å": {"C1–H3": 1.1, "C1–H4": 1.09, "C1–N5": 1.49, "N5–H6": 1.03, "N5–H7": 1.02}, "bader_charge_e": -0.06, "bader_charges_e": {"C1": 0.15, "H2": -0.04, "H3": 0.02, "H4": 0.04, "N5": -0.97, "H6": 0.38, "H7": 0.37}, "work_function_eV": {"clean": 4.91, "with_it": 3.97}, "d_band_centre_of_the_bonded_atoms_when_clean_eV": -0.83, "largest_move_of_a_slab_atom_Å": 0.17, "wavenumbers_cm-1": "901i 111 130 198 257 351 494 517 731 920 1015 1024 1207 1275 1412 1560 1948 2925 3034 3336 3415", "structure_Å": "C1 0.00 0.00 2.30; H2 1.23 0.36 1.56; H3 0.71 -0.07 3.15; H4 -0.69 0.81 2.54; N5 -0.75 -1.28 2.18; H6 -1.63 -1.23 2.70; H7 -0.21 -2.06 2.57; Ru(s) 0.42 0.60 0.13; Ru(s) -1.22 -1.76 0.09"}}, "notes": ["No barrier was sought between the gas and its adsorbed state."], "run_times": ["a search for a fragment's poses with the learned potential PET-MAD (71 atoms): 100 s on 16 vCPUs (Intel Xeon).", "a search for a step's saddles with the learned potential PET-MAD (71 atoms): 1,113 s on 16 vCPUs (AMD EPYC).", "rev-vdW-DF2 search for a saddle and its ends in our DFT code, with the learned potential PET-MAD choosing the steps (71 atoms): 435 s on 16 vCPUs (AMD EPYC).", "rev-vdW-DF2 relaxation of a slab in our DFT code (64 atoms): 22 s on 16 vCPUs (AMD EPYC).", "rev-vdW-DF2 single point on a slab in our DFT code, with a search for lower electronic states, 3 runs (64 to 71 atoms): 40 to 566 s each on 16 vCPUs (AMD EPYC, Intel Xeon).", "r²SCAN+rVV10 single point on a slab in our DFT code, with a search for lower electronic states, 2 runs (64 to 71 atoms): 60 to 177 s each on 16 vCPUs (AMD EPYC, Intel Xeon).", "optB88-vdW single point on a slab in our DFT code, with a search for lower electronic states, 2 runs (64 to 71 atoms): 22 to 61 s each on 16 vCPUs (AMD EPYC, Intel Xeon).", "RPBE single point on a slab in our DFT code, with a search for lower electronic states, 2 runs (64 to 71 atoms): 22 to 28 s each on 16 vCPUs (AMD EPYC, Intel Xeon).", "searches for saddles and their ends with a learned potential, and not DFT (71 atoms): 7 s on one shared H100.", "rev-vdW-DF2 force constants of an adsorbate by finite differences in our DFT code, 2 runs (71 atoms): 192 to 329 s each on 16 vCPUs (AMD EPYC, Intel Xeon)."]}